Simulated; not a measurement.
{"formula": "C14H6K2O18Tb2", "space_group": "P-1", "property": "orbital make-up of the electronic states", "method": {"name": "r²SCAN+rVV10, with Löwdin's projections of the states", "program": "our DFT code", "known_error": "In our tests on 61 crystals, our DFT code and VASP agreed within 0.05 eV on a centre and 1 point on a share nine times in ten, but another choice of orbitals often changes a share by 10 to 60% of itself, and typically moves a centre by 0.1 eV, or by 0.3 for an early metal's d and 0.7 for a metal's p."}, "notes": ["Our DFT code projects the states on free atoms' orbitals, made orthogonal by Löwdin's method, and our own script averages over energy, so counts and shares are approximate.", "A shell's centre is the mean energy of the middle 80% of its filled states, over all its element's atoms, and its marks are the means around their 10% and 90% points. Its count includes its share of the bonds, so a formally empty shell has one too.", "Energies are from the valence-band top, and states are counted down to −12 eV, or −17 for K 3p. A shell may have gaps between its marks, so its centre is a mean and needn't be a level. Weight in a distant band can pull a mark far out, and the centre too.", "The shares of the highest filled and the lowest empty state are means over any states that are degenerate with them. Those within 0.3 eV can differ, since a flatter band nearby can outweigh that state.", "The rest of the states lies in shells that aren't named, such as most elements' outer s, or in no orbital, as between the atoms. Most metals' empty p shells aren't projected on, so their neighbours' counts and shares take in part of that weight.", "The d shell of Tb is wide enough to take in part of the neighbours' states, so its weight in the filled states can be too high.", "The remaining notes are on the crystal's structure and ground state.", "Tb is calculated as trivalent, with its 4f electrons held in the core, so their moment and levels are left out. Its PAW file is pslibrary's, regenerated with an added f projector that was set by agreement with VASP.", "Tb's filled 4f level can really lie above the anions' bands, and narrow the gap greatly.", "The gap in r²SCAN+rVV10 is usually too narrow, unless a real 4f level lies inside it."], "caution": "Some of these results are doubtful; see the notes after them.", "structure": {"cell": {"a": 6.619, "b": 7.488, "c": 10.797, "alpha": 100.44, "beta": 103.08, "gamma": 106.99}, "sites": [["K", "2i", 0.1317, 0.3765, 0.3966], ["Tb", "2i", 0.1313, 0.8463, 0.2467], ["H", "2i", 0.1344, 0.1754, 0.1102], ["H", "2i", 0.363, 0.2307, 0.2249], ["H", "2i", 0.4399, 0.7848, 0.9357], ["C", "2i", 0.0315, 0.4375, 0.045], ["C", "2i", 0.2964, 0.4799, 0.7259], ["C", "2i", 0.3682, 0.1316, 0.8067], ["C", "2i", 0.4004, 0.4858, 0.8671], ["C", "2i", 0.4346, 0.3246, 0.9042], ["C", "2i", 0.466, 0.6594, 0.964], ["C", "2i", 0.484, 0.0995, 0.5085], ["O", "2i", 0.0078, 0.2667, 0.9883], ["O", "2i", 0.1009, 0.5146, 0.1662], ["O", "2i", 0.1116, 0.3472, 0.6625], ["O", "2i", 0.1649, 0.0363, 0.7561], ["O", "2i", 0.2089, 0.1383, 0.1853], ["O", "2i", 0.3065, 0.1017, 0.4378], ["O", "2i", 0.3635, 0.759, 0.4089], ["O", "2i", 0.392, 0.6088, 0.6789], ["O", "2i", 0.4797, 0.9259, 0.2138]], "relaxed_in": "r²SCAN+rVV10", "starting_structure": "a measured one from the Crystallography Open Database"}, "values": {"filled_shells": {"K 3p": {"electrons_per_atom": 6.0, "centre_eV": -11.23, "lower_mark_eV": -11.4, "upper_mark_eV": -11.0}, "Tb 5d": {"electrons_per_atom": 1.2, "centre_eV": -4.16, "lower_mark_eV": -7.5, "upper_mark_eV": -1.0}, "H 1s": {"electrons_per_atom": 0.5, "centre_eV": -6.25, "lower_mark_eV": -8.9, "upper_mark_eV": -3.4}, "C 2p": {"electrons_per_atom": 2.3, "centre_eV": -5.38, "lower_mark_eV": -10.2, "upper_mark_eV": -0.9}, "O 2p": {"electrons_per_atom": 4.7, "centre_eV": -3.17, "lower_mark_eV": -7.0, "upper_mark_eV": -0.7}}, "shares_within_0.3_eV_of_the_valence_band_top_percent": {"O 2p": 63, "C 2p": 32, "Tb 5d": 1, "the rest": 4}, "shares_within_0.3_eV_of_the_conduction_band_bottom_percent": {"C 2p": 52, "O 2p": 40, "Tb 5d": 4, "the rest": 4}, "shares_of_the_highest_filled_state_percent": {"O 2p": 57, "C 2p": 41, "the rest": 1}, "shares_of_the_lowest_empty_state_percent": {"C 2p": 54, "O 2p": 38, "Tb 5d": 4, "the rest": 4}}, "ground_state": {"method": "r²SCAN+rVV10", "program": "our DFT code", "energy_above_hull_meV_per_atom": 98, "magnetic_order_without_4f_moments": "none"}, "notes_on_the_results": {"notes": ["What a shell has below the lowest energy that is counted, as in the 2s bands of N, O and F, is left out, so its count can be short. That limit may run through a band here, so the marks and centres of C 2p may depend on it.", "The highest energy at which K 3p holds most of the states is −11.14 eV, and the next band begins 0.20 eV above that."]}, "run_times": {"this_property": ["Our DFT code, r²SCAN+rVV10 single point with density of states (42 atoms, 48 k-points, 432-point k-mesh for the density of states): 2.4 min on 16 vCPUs (AMD EPYC)."]}}